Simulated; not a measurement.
{"formula": "Sr2PdPtN", "space_group": "P4/mmm", "property": "relaxed structure and formation energy", "method": {"name": "r²SCAN", "program": "our DFT code", "known_error": "On compounds other than oxides and halides in our tests, it missed measured formation enthalpies by 0.06 eV per atom and volumes by 1.6% on average. Its competing phases and elements may have used any of our builds. Put on one zero, their energies agreed within 0.13 meV per atom in nine of ten, but about one magnetic run in fifty ended in another state."}, "notes": ["A learned potential took the relaxation's first steps, and DFT finished it. No distortion of lower symmetry was looked for, except any that an order of spins or orbitals brings, so the crystal may be unstable against one.", "The values with spin–orbit coupling rest on a further run, with no atom moved. All the others leave it out. In our tests on six compounds, our DFT code and VASP differed by 0.01 eV per atom on average in the coupling's effect on the formation energy.", "The hull is built from a list of measured and predicted phases of these elements, in the same method. Most of those were relaxed by a learned potential and then loosely by DFT, which in a few left the potential's cell as it was.", "In our tests the cohesive energies of 22 transition metals missed by 0.4 eV per atom on average, and a compound carries its elements' errors in proportion.", "The states at the Fermi level are averaged over about 0.1 eV.", "The formation energy is relative to fcc Sr (ferromagnetic in r²SCAN, unlike the real metal; the moments lower that metal by about 8 meV per Sr atom), fcc Pd (ferromagnetic in r²SCAN, unlike the real metal; the moments lower that metal by about 10 meV per Pd atom), fcc Pt and N₂ molecules.", "Our list of phases has no other structure of this formula, so none was compared."], "structure": {"cell": {"a": 5.366, "c": 3.801}, "sites": [["Sr", "2e", 0, 0.5, 0.5], ["Pd", "1a", 0, 0, 0], ["Pt", "1c", 0.5, 0.5, 0], ["N", "1d", 0.5, 0.5, 0.5]], "relaxed_in": "r²SCAN", "before_relaxation": {"source": "a calculated one from the Alexandria database", "space_group": "P4/mmm", "cell": {"a": 5.424, "c": 3.822}, "sites": [["Sr", "2e", 0, 0.5, 0.5], ["Pd", "1a", 0, 0, 0], ["Pt", "1c", 0.5, 0.5, 0], ["N", "1d", 0.5, 0.5, 0.5]]}}, "values": {"formation_energy_eV_per_atom": -0.678, "energy_above_hull_meV_per_atom": 84, "cohesive_energy_eV_per_atom": 4.31, "band_gap_eV": 0.0, "states_at_fermi_level_per_eV_per_atom": 0.27, "unenhanced_sommerfeld_coefficient_mJ_per_K2_per_mol_of_atoms": 0.64, "density_g_per_cm3": 7.45, "volume_Å3_per_atom": 21.89, "magnetic_order": "none", "formation_energy_with_spin_orbit_eV_per_atom": -0.667, "band_gap_with_spin_orbit_eV": 0.0, "states_at_fermi_level_with_spin_orbit_per_eV_per_atom": 0.27, "dimensions_of_bonding": 3, "is_polar": false, "nearest_neighbours_Å": {"Pt–N": 1.9, "Sr–N": 2.68, "Sr–Pd": 3.29}, "neighbours": {"Sr": "2 N at 2.68 Å (180° apart), 4 Pd at 3.29 Å and 4 Pt at 3.29 Å", "Pd": "8 Sr at 3.29 Å [cube]", "Pt": "2 N at 1.90 Å (180° apart) and 8 Sr at 3.29 Å", "N": "2 Pt at 1.90 Å (180° apart) and 4 Sr at 2.68 Å [NPt₂Sr₄ octahedron]"}, "shortest_distances_of_other_pairs_Å": {"Sr–Sr": 3.79, "Pd–Pt": 3.79, "Pd–Pd": 3.8, "Pt–Pt": 3.8}, "lowest_mixture_of_other_formulas": [{"formula": "SrPtN", "space_group": "P4_2/mmc", "share_of_atoms": 0.4, "formation_energy_eV_per_atom": -0.824, "structure_is_from": "Alexandria"}, {"formula": "Sr2Pd3Pt", "space_group": "R-3m", "share_of_atoms": 0.4, "formation_energy_eV_per_atom": -0.739, "structure_is_by_analogy": true}, {"formula": "Sr2N", "space_group": "R-3m", "share_of_atoms": 0.2, "formation_energy_eV_per_atom": -0.683, "structure_is_from": "the Materials Project"}], "energy_above_that_mixture_meV_per_atom": 84}, "notes_on_the_results": {"notes": ["No lower state came from starting with parallel or opposed spins."]}, "run_times": {"relaxation_and_ground_state": ["The learned potential PET-MAD, first guess at the structure, which DFT may not use (5 atoms): 10 s on 4 vCPUs (AMD EPYC).", "Our DFT code, r²SCAN single point, 12 runs: from 5 s (5 atoms, 300 k-points, light settings) to 23 s (10 atoms, 160 k-points, spin-polarised, light settings) on 4 vCPUs, summing to 2.2 min.", "Our DFT code, r²SCAN relaxation, 2 runs (5 atoms): 11 s (350 k-points, 4 steps) and 16 s (784 k-points, 3 steps) on 4 vCPUs (AMD EPYC).", "Our DFT code, r²SCAN single point with band energies (5 atoms, 432 k-points, bands at 184 k-points): 17 s on 4 vCPUs (AMD EPYC).", "Our DFT code, r²SCAN single point with density of states (5 atoms, 250 k-points, 2,000-point k-mesh for the density of states): 15 s on 4 vCPUs (AMD EPYC).", "Our DFT code, r²SCAN+SOC single point with density of states (5 atoms, 250 k-points, 2,000-point k-mesh for the density of states): 22 s on 16 vCPUs (AMD EPYC).", "Together these used 19 vCPU-minutes."]}}